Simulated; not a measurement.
{"formula": "PbMnBr6", "space_group": "P-31m", "property": "band gap", "method": {"name": "HSE06, without phonons or spin–orbit coupling, but for the values that name the coupling", "program": "dft", "known_error": "In our tests on 44 magnetic insulators of 3d metals, HSE06 missed the measured gap, mostly an edge of absorption, by 0.7 eV on average, and was usually too wide."}, "notes": ["The least direct gap is taken within one spin.", "HSE06's band edges were sought on its k-mesh, at points where the ground state's bands lie at or near their edges, and where its own levels pointed to a narrower gap. So a place that symmetry doesn't fix is usually taken from those bands, and is only rough.", "HSE06 can hold up moments and open a false gap in a compound that is really a metal, as many with one d electron or a mixed valence are.", "That is with the moments along c, and is only an estimate, since a magnet's band edges may be other states in the two methods.", "Coordinates of k are in the reciprocal axes of the conventional cell.", "The remaining notes are on the crystal's structure and ground state.", "r²SCAN+U+rVV10 can choose the wrong magnetic order, or give one to a crystal that really has none."], "values": {"band_gap_eV": 0.81, "gap_type": "indirect", "valence_top_at": "A", "conduction_bottom_at": "L", "least_direct_gap_eV": 0.9, "least_direct_gap_at": "near k = (0.29, 0.27, 0.31)", "band_gap_with_spin_orbit_eV": 0.73, "sizes_of_the_largest_moments_within_atomic_spheres_μB": {"Mn": 3.59}}, "structure": {"cell": {"a": 6.487, "c": 7.28}, "sites": [["Pb", "1a", 0, 0, 0], ["Mn", "1b", 0, 0, 0.5], ["Br", "6k", 0.3153, 0, 0.3038]], "relaxed_in": "r²SCAN+U+rVV10 (U = 1.7 eV on Mn)", "starting_structure": "a calculated one from the Alexandria database"}, "ground_state": {"method": "r²SCAN+U+rVV10", "program": "dft", "energy_above_hull_meV_per_atom": 167, "band_gap_eV": 0.24, "band_gap_with_spin_orbit_eV": 0.16, "magnetic_order": "ferromagnetic"}, "notes_on_the_results": {"notes": ["Both edges belong to the majority spin.", "The gap with spin–orbit coupling is HSE06's, less the 0.08 eV that the coupling takes from the gap in r²SCAN+U+rVV10 on this structure.", "The coupling changes the ground state's gap by at most a third, and on average narrows its direct gaps by under a third of the least one, so the bands are taken not to be inverted by it.", "The remaining notes are on the crystal's structure and ground state.", "The crystal's relaxation began in space group C2/m with 8 atoms in the primitive cell, and ended within 0.03 Å of the higher symmetry of space group P-31m."]}, "run_times": {"this_property": ["HSE06 single point with band energies, 6 runs (8 atoms, 32 k-points, spin-polarised): from 35 s (bands at 6 k-points) to 63 s (bands at 15 k-points) on 16 vCPUs (Intel Xeon), summing to 4.8 min.", "PBEsol+U single point, 6 runs (8 atoms, 12 k-points, spin-polarised): 5 to 9 s each on 4 vCPUs, summing to 37 s.", "PBEsol+U search for the lowest filling of the orbitals (8 atoms, 12 k-points, spin-polarised, light settings): 4 s on 4 vCPUs (AMD EPYC).", "Together these used 79 vCPU-minutes."]}}